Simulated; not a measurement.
{"formula": "HgCdTe2", "space_group": "P3m1", "property": "refractive index and optical absorption", "method": {"name": "r²SCAN+rVV10 by independent particles, moved to HSE06's gap, without excitons, local fields, phonons or spin–orbit coupling", "program": "dft", "known_error": "In our test on PbTe, whose gap spin–orbit coupling nearly closes, this method falsely made it a solar cell of 28% efficiency."}, "notes": ["The remaining notes are on the crystal's structure and ground state.", "With spin–orbit coupling a gap in r²SCAN+rVV10 is usually too narrow, so it needn't be nearer the real one than the gap without."], "caution": "Some of these results are doubtful; see the notes after them.", "values": {"refractive_index_at_long_wavelengths": 3.07, "electronic_permittivity": 9.44, "refractive_index_at_589_nm": 3.19, "birefringence_at_long_wavelengths": 0.083, "birefringence_at_589_nm": 0.001, "abbe_number": null, "onset_of_direct_absorption_at_1_per_μm_eV": 0.66, "onset_above_band_gap_eV": 0.05, "onset_of_direct_absorption_at_10_per_μm_eV": 2.07, "direct_absorption_at_589_nm_per_μm": 11, "efficiency_of_an_ideal_solar_cell_0.5_μm_thick_by_direct_absorption_percent": 18.7}, "structure": {"cell": {"a": 4.606, "c": 7.556}, "sites": [["Hg", "1a", 0, 0, 0], ["Cd", "1b", "1/3", "2/3", 0.4985], ["Te", "1a", 0, 0, 0.3747], ["Te", "1b", "1/3", "2/3", 0.8731]], "relaxed_in": "r²SCAN+rVV10", "starting_structure": "a calculated one from the Open Quantum Materials Database"}, "ground_state": {"method": "r²SCAN+rVV10", "program": "dft", "energy_above_hull_meV_per_atom": 9, "magnetic_order": "none"}, "notes_on_the_results": {"notes": ["Spin–orbit coupling takes much of HSE06's gap, so this spectrum, which lacks it, may be far from the real one.", "Every transition is moved up by 0.40 eV, which makes the least direct gap 0.61 eV, as in HSE06. That is also its band gap.", "The transition across r²SCAN+rVV10's least direct gap, at Γ, is allowed: its Kane energy 2|p|²/m is 6.74 eV, as a mean over polarisations (10 across c and 0.00 along c). That is summed over the 2 transitions within about 0.03 eV of the lowest. Another strong transition lies only 0.14 eV higher, and isn't counted.", "Some polarisation reaches 1 per μm at 0.64 eV, and at 0.78 eV all of them do, a spread of 0.14 eV. By axis, it is first reached at 0.64 eV across c and 0.78 eV along c.", "Up to 8 eV, the mean ε₂, smoothed, has peaks of 12 at 3.6 eV and 12 at 5.9 eV.", "Light of 589 nm lies above the direct gap, so the index there is the real part of a complex one, which we haven't tested and which can change fast with the wavelength. The mean index rises by 0.0914 from 656 to 486 nm, for an Abbe number of 24.0, which doesn't count, since the crystal absorbs at or near those wavelengths.", "Sunlight (AM1.5G) offers 61.8 mA/cm² above the band gap of 0.61 eV, of which a film 500 nm thick on a mirror, with no reflection at its front, absorbs 59.5. With only the radiative loss of a perfect absorber with that gap, a film's efficiency would be 18.7%. That is as uncertain as the absorption near the edge.", "The shift exceeds the gap that it corrects, so the strength of the absorption near the edge is uncertain. If p, d or f levels of Hg and Te form a band edge, spin–orbit coupling mixes them, which can shrink the spread between polarisations.", "Spin–orbit coupling, which is left out, narrows the least direct gap by 0.29 eV, and may move the onsets by as much. A solar cell's efficiency could be far from this one.", "Spin–orbit coupling may invert these bands, which would make this spectrum's edge false.", "The onsets share the error of HSE06's gap. In our tests on 27 semiconductors to which it gave under 1 eV, HSE06 missed the measured gap by 0.2 eV on average.", "The remaining notes are on the crystal's structure and ground state.", "In r²SCAN+rVV10, a gap as narrow as this crystal's is often half the real one, or less."]}, "run_times": {"this_property": ["HSE06 single point (4 atoms, 144 k-points): 12 s on 16 vCPUs (AMD EPYC).", "HSE06 single point with band energies (4 atoms, 144 k-points, bands at 4 k-points): 28 s on 16 vCPUs (AMD EPYC).", "r²SCAN+rVV10 single point with independent-particle optics, 2 runs (4 atoms, 288 k-points): 16 s (1 k-point for the optics, 7 empty bands) and 96 s (25 empty bands) on 4 vCPUs (AMD EPYC).", "Together these used 18 vCPU-minutes."]}}